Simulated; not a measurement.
{"formula": "CeO2", "space_group": "Fm-3m", "property": "a dopant's or impurity's charge states, levels and formation energy", "of": {"defect": "interstitial Al"}, "series": ["Guests between the atoms in CeO2 (Fm-3m)", "Al between the atoms in different crystals"], "results": {"r²SCAN": {"method": {"name": "r²SCAN supercell at one k-point, searched from several starting structures in PBEsol, corrected for its size, and set against HSE06's band edges, with the energies of the states that are stable or nearly so from a larger supercell of 117 atoms", "program": "VASP 6.6.1 for the supercells and the alignment of the band edges, and our DFT code for the host's permittivities, gap in HSE06 and competing phases, with our own scripts for the search, the relaxations and the size correction", "known_error": "As it's run here, against 10 measured levels of interstitials (all in Si or Ge), this method was 0.08 eV off on average, or 7% of the gap (18% at worst), where guessing mid-gap is 27% off. Any that it didn't find in the gap (2) count as at its edge. That passed our mark. The tests of the method as it's run here weren't blind: the calculation, and our rules for which values count, were refined after results on those cases had been seen, though nothing was fitted to them. Formation energies were checked only for 8 interstitial 3d metals in Si, and were 0.43 eV (16%) from measured ones on average, and mostly too low.", "formation_energies": "They are VASP's, all lowered by 0.07 eV, which is our DFT code's difference from it on single points at a charge of +3, each with its own elements. That is because VASP's PAW files here are lighter."}, "values": {"host_band_gap_in_HSE06_eV": 3.63, "stable_charges": [3, 2, 1], "further_charges_may_be_stable": true, "transition_levels": [{"charges": "+3/+2", "rests_on": "the carrier's orbital in the distorted cell without it, which avoids self-interaction", "above_valence_band_eV": 2.99, "below_conduction_band_eV": 0.63, "kind": "electron localised at the defect"}, {"charges": "+2/+1", "above_valence_band_eV": null, "below_conduction_band_eV": null}], "formation_energy_with_fermi_level_at_valence_band_top_eV": {"+3": -8.03, "+2": -5.03, "+1": null}, "formation_energy_with_fermi_level_in_mid_gap_eV": -2.58, "growth_for_these_energies": {"chemical_potentials_from_elements_at_0_K_eV": {"Al": 0.0}}, "unpaired_electrons": {"+3": 0, "+2": 1}}, "bader_charges": {"method": "Bader's partition of r²SCAN's density in our DFT code, on VASP's structures and spins, in units of e. They are usually much smaller than formal charges.", "by_the_cell's_charge": {"+3": {"guest": 2.55, "nearest_neighbours": [{"element": "O", "count": 4, "mean_charge": -1.39, "in_the_perfect_crystal": -1.2}]}}}, "second_code": {"method": "Our DFT code repeated the stable states in r²SCAN as single points on VASP's structures and spins, with its own PAW files and its own energies of the elements. It then searched each for a lower electronic state, with the spin free and the atoms held. The structures, the band edges, any change in a larger supercell and any hydrogen-like estimate are taken from the first calculation, so those aren't checked. For a localised carrier only the closed shell at its structure was repeated, since its energy is taken from that.", "levels_above_valence_band": {"(+3/+2)": {"VASP_eV": 2.99, "dft_eV": 3.01, "difference_as_percent_of_the_gap": 0.5}}, "formation_energy_from_the_elements_in_mid_gap": {"VASP_eV": -2.51, "dft_eV": -2.58, "difference_as_percent": -2.9}, "search_by_charge": {"+3": "It found no state more than 0.05 eV lower."}}}, "HSE06": {"method": {"name": "HSE06 supercell at one k-point, with the atoms relaxed from where r²SCAN left them after a search in PBEsol, and corrected for its size, with r²SCAN's changes of energy in a larger supercell of 117 atoms", "program": "Our DFT code, after the semilocal runs in VASP 6.6.1, with our own scripts for the search, the relaxations and the size correction", "known_error": "As it's run here, against 9 measured levels of interstitials (all in Si or Ge), this method was 0.13 eV off on average, or 12% of the gap (28% at worst), where guessing mid-gap is 26% off. Any that it didn't find in the gap (2) count as at its edge. That missed our pass mark, since it lacked over a fifth of the levels. It gave no value for 1 more. The tests of the method as it's run here weren't blind: the calculation, and our rules for which values count, were refined after results on those cases had been seen, though nothing was fitted to them."}, "values": {"host_band_gap_eV": 3.63, "stable_charges": null, "transition_levels": [{"charges": "+3/+2", "above_valence_band_eV": 2.94, "below_conduction_band_eV": 0.69, "doubt": "One of its states may have a widely spread carrier, so it is less sure"}, {"charges": "+2/+1", "above_valence_band_eV": null, "below_conduction_band_eV": null}, {"charges": "+1/0", "above_valence_band_eV": null, "below_conduction_band_eV": null}]}}, "DD-RSH-CAM": {"method": {"name": "DD-RSH-CAM supercell at one k-point, with the atoms relaxed from where r²SCAN left them after a search in PBEsol, and corrected for its size, with r²SCAN's changes of energy in a larger supercell of 117 atoms", "program": "Our DFT code, after the semilocal runs in VASP 6.6.1, with our own scripts for the search, the relaxations and the size correction", "known_error": "As it's run here, against 9 measured levels of interstitials (all in Si or Ge), this method was 0.23 eV off on average, or 20% of the gap (54% at worst), and mostly too high, where guessing mid-gap is 26% off. Any that it didn't find in the gap (2) count as at its edge. That missed our pass mark, since it lacked over a fifth of the levels. It gave no value for 1 more. The tests of the method as it's run here weren't blind: the calculation, and our rules for which values count, were refined after results on those cases had been seen, though nothing was fitted to them."}, "values": {"host_band_gap_eV": 5.13, "stable_charges": null, "transition_levels": [{"charges": "+3/+2", "above_valence_band_eV": 3.33, "below_conduction_band_eV": 1.81}, {"charges": "+2/+1", "above_valence_band_eV": null, "below_conduction_band_eV": null}, {"charges": "+1/0", "above_valence_band_eV": null, "below_conduction_band_eV": null}], "capture_of_a_carrier": {"charge_before": 2, "captures": "hole", "zero_phonon_line_eV": 3.33, "relaxation_energy_eV": 1.06, "mean_phonon_energy_meV": 65, "huang_rhys_factor": 16.4, "classical_barrier_to_nonradiative_capture_eV": 1.21, "emission_peak_if_radiative_eV": 2.27, "emission_width_at_300_K_eV": 0.67}}}}, "formation_energy_from_the_elements_in_mid_gap": {"about": "The guest comes from its element at 0 K, and any atom that it replaces returns to its own, so no compound limits their chemical potentials. The Fermi level is in the middle of HSE06's gap, and each method has its own lowest charge there. The elements have r²SCAN's structures and magnetic orders in each method, but for weak moments and moves worth under 0.05 eV, and any change that r²SCAN found in a larger supercell is added in each. Unless it's noted otherwise, the r²SCAN and rev-vdW-DF2 values are VASP's, shifted by our DFT code's difference from it on single points in r²SCAN. The HSE06 value comes from the same code and supercells as its levels, with no dispersion forces. The rev-vdW-DF2 value comes from single points in VASP on r²SCAN's structures and spins, at each charge within 0.5 eV of the lowest in r²SCAN. HSE06's and rev-vdW-DF2's formation energies haven't been checked against measurements.", "r²SCAN": {"program": "VASP, shifted towards our DFT code", "charge": 3, "energy_eV": -2.58}, "HSE06": {"program": "our DFT code", "charge": 3, "energy_eV": -3.6, "by_charge_with_fermi_level_at_valence_band_top_eV": {"+3": -9.04, "+2": -6.1}}, "rev-vdW-DF2": {"program": "VASP, shifted towards our DFT code", "charge": 3, "energy_eV": -1.92}, "agreement": {"on_the_sign": "they agree", "spread_eV": 1.68, "spread_as_percent_of_the_mean_size": 62}}, "explaining_quantities": {"about": "These are for the first supercell, and the charges that came out stable, except those whose energy is only an estimate. Each functional relaxes from the last one's structure, and stops once it's predicted to gain under 8 meV more (16 in r²SCAN, after its first step), so distances may be a few hundredths of an Å off its own minimum, or still the last one's. One k-point can split bonds that should be equal, by as much as 6% for a soft centre in a narrow gap, and so a splitting of that size doesn't show a real distortion. A guest's move off its site may be false too. Orbitals are Kohn–Sham ones at the supercell's one k-point, which misses the band edges, and count from that functional's own valence-band top with no correction for the cell's charge, so they aren't transition levels. The nearest atoms needn't all be bonded.", "host_band_edges_on_r²SCAN's_structure_with_the_mean_potentials_aligned": {"r²SCAN": {"valence_band_top_eV": 0.0, "conduction_band_bottom_eV": 2.16}, "HSE06": {"valence_band_top_eV": -0.56, "conduction_band_bottom_eV": 3.07}}, "host_static_permittivity_in_r²SCAN_principal_values": [28.2, 28.2, 28.2], "r²SCAN": {"moments_and_shares": "within VASP's atomic spheres", "by_charge": {"+3": {"nearest_atoms_Å": {"O": [1.82, 1.82, 1.82, 1.82]}, "largest_move_of_a_host_atom_Å": 0.56, "the_cell's_moment_μB": 0, "highest_filled_orbital": {"eV": -0.01, "percent_on_the_guest": 0}, "lowest_empty_orbital": {"eV": 2.18, "percent_on_the_guest": 0}}, "+2": {"nearest_atoms_Å": {"O": [1.81, 1.81, 1.81, 1.82]}, "largest_move_of_a_host_atom_Å": 0.57, "percent_of_the_trapped_carrier_on_the_guest": 0}}}, "HSE06": {"moments_and_shares": "Hirshfeld's and Voronoi's, in our DFT code", "by_charge": {"+3": {"is_settled": false, "nearest_atoms_Å": {"O": [1.79, 1.79, 1.79, 1.79]}, "largest_move_of_a_host_atom_Å": 0.57, "the_cell's_moment_μB": 0, "highest_filled_orbital": {"eV": -0.01, "percent_on_the_guest": 0}, "lowest_empty_orbital": {"eV": 3.77, "percent_on_the_guest": 0}}, "+2": {"is_settled": false, "nearest_atoms_Å": {"O": [1.79, 1.79, 1.79, 1.8]}, "largest_move_of_a_host_atom_Å": 0.6, "the_cell's_moment_μB": 1, "moment_on_the_guest_μB": 0.0, "highest_filled_orbital": {"eV": 2.77, "percent_on_the_guest": 0}, "lowest_empty_orbital": {"eV": 3.76, "percent_on_the_guest": 0}}}}, "DD-RSH-CAM": {"moments_and_shares": "Hirshfeld's and Voronoi's, in our DFT code", "by_charge": {"+3": {"is_settled": false, "nearest_atoms_Å": {"O": [1.77, 1.77, 1.77, 1.77]}, "largest_move_of_a_host_atom_Å": 0.59, "the_cell's_moment_μB": 0, "highest_filled_orbital": {"eV": -0.01, "percent_on_the_guest": 0}, "lowest_empty_orbital": {"eV": 5.23, "percent_on_the_guest": 0}}, "+2": {"is_settled": false, "nearest_atoms_Å": {"O": [1.77, 1.77, 1.78, 1.78]}, "largest_move_of_a_host_atom_Å": 0.62, "the_cell's_moment_μB": 1, "moment_on_the_guest_μB": 0.0, "highest_filled_orbital": {"eV": 1.82, "percent_on_the_guest": 0}, "lowest_empty_orbital": {"eV": 5.23, "percent_on_the_guest": 0}}}}}, "structure": {"host": {"relaxed_in": "r²SCAN", "relaxed_by": "our DFT code", "cell": {"a": 5.438}, "sites": [["Ce", "4a", 0, 0, 0], ["O", "8c", 0.25, 0.25, 0.25]], "starting_structure": "a measured one from the Crystallography Open Database"}, "defect_in_r²SCAN": {"supercell_vectors_Å": [[-2.719, 5.438, 8.156], [8.156, 5.438, 2.719], [-8.156, 5.438, -2.719]], "the_16_nearest_atoms_from_the_guest_by_charge_Å": {"+3": [["O", 1.08, -1.02, -1.04], ["O", -1.03, 1.06, -1.06], ["O", -1.07, -1.03, 1.06], ["O", 1.04, 1.05, 1.06], ["O", -1.4, -1.44, -1.45], ["O", 1.42, -1.46, 1.47], ["O", -1.46, 1.49, 1.44], ["O", 1.48, 1.49, -1.43], ["Ce", -2.9, 0.06, 0.0], ["Ce", 0.02, 0.0, -2.9], ["Ce", 0.0, 0.0, 2.9], ["Ce", 0.01, -2.9, 0.01], ["Ce", 2.91, 0.06, 0.01], ["Ce", 0.01, 2.93, 0.01], ["O", -1.37, -3.95, 1.38], ["O", 1.39, -3.95, -1.37]], "+2": [["O", 1.02, 1.05, 1.06], ["O", 1.07, -1.03, -1.04], ["O", -1.06, -1.01, 1.07], ["O", -1.04, 1.06, -1.05], ["O", -1.42, -1.46, -1.44], ["O", 1.43, -1.46, 1.48], ["O", 1.46, 1.49, -1.42], ["O", -1.48, 1.53, 1.43], ["Ce", 0.01, 0.01, -2.9], ["Ce", -2.9, 0.07, 0.02], ["Ce", 0.0, -2.9, 0.02], ["Ce", 2.9, 0.06, 0.03], ["Ce", -0.01, 0.02, 2.92], ["Ce", -0.01, 2.94, 0.01], ["O", -1.38, -3.94, 1.4], ["O", 1.34, -3.99, -1.32]]}}}, "notes": {"on all the methods": ["Charges from +3 to +1 were calculated, in a supercell of 60 atoms whose images lie 10.2 Å apart. There, at one mean-value k-point, away from Γ, VASP relaxed 16 defect structures with PBEsol, and then, with r²SCAN, the best at each charge that the defect held. A relaxation stops, often at its first step in the second functional, once it is predicted to gain under 4 meV more in the first or 8 meV in the second (16 after its first step), and that gain is counted. One that runs out of steps may have up to 50 meV left. The size correction (after Kumagai and Oba) uses a static permittivity of 28. Of the structures in PBEsol, 12 began from random places, at a charge of +3. Where PBEsol left other forms near the best there, the lowest few were relaxed in r²SCAN too. That stage found no clearly lower state that is counted.", "Much of the conduction-band bottom lies on Ce, whose 4f levels r²SCAN misplaces, so the defect's levels are less sure than usual.", "Only its likeliest places and some random ones were calculated, so a lower one may have been missed.", "A guest that takes a host atom's site, and leaves that atom between the others, can count as this defect too, but the search often misses such forms. The values aren't compared with those of the two as separate defects, which may cost less.", "Only the nearest neighbours are listed, so longer bonds may be left out.", "Every value leaves out spin–orbit coupling, which in r²SCAN narrows the host's gap by 0.07 eV (3%).", "The host was relaxed with its symmetry kept. On a coarser k-mesh that both codes took, VASP's gap with the supercell's PAW files differs from our DFT code's in HSE06 by −0.149 eV (−4.1%), and in DD-RSH-CAM by −0.248 eV (−4.8%). The conduction-band bottom is set by our DFT code's gap, so depths below it from VASP's cells would change by as much against VASP's own.", "DD-RSH-CAM's share of exact exchange comes from the electronic permittivity in r²SCAN, and wasn't made self-consistent. Fitted to the screening in the random-phase approximation on r²SCAN's bands, its inverse range is 1.46 Å⁻¹.", "The search can still miss a lower structure. In 91 settled defects of a random sample, twelve further random starting structures at each charge that they held lowered the least energy at some Fermi level by over 0.1 eV in 11, in r²SCAN's first supercell. The median of those falls was 0.4 eV (17% of the gap), and the largest 1.9 eV. Counting unstable charges too, 27 of 424 states fell by over 0.1 eV. This record's values include no such further random structures.", "To scale any error here, 0.1 eV is 2.8% of this crystal's gap in HSE06. The tests and other runs of ours that the methods' notes cite mostly used earlier builds of the programs."], "on r²SCAN": ["Aligned by the mean electrostatic potential, HSE06's valence-band top lies 0.56 eV below r²SCAN's, and its conduction-band bottom 0.91 eV above r²SCAN's, whose gap is 2.16 eV with the supercell's settings. Unless it is said below, a deep level stays put while those edges move, so its depth changes by that edge's shift.", "With r²SCAN, VASP also relaxed the states that are stable or nearly so in a larger supercell, of 117 atoms whose images lie 12.8 Å apart, and corrected them likewise. That changed their energies by −0.04 eV at +3 and −0.05 eV at +2 with the electron trapped. The results include those changes, while the structures and the relaxation that follows a capture are the first cell's. Any other charge takes the change of the nearest one that was repeated without a trapped carrier. Counting from the valence-band top, the first cell alone gave (+3/+2) at 3.00 eV; (+2/+1) not settled; (+1/0) not settled.", "At the level (+3/+2) the electron is localised on a single Ce (one with 8 O neighbours). Its energy is taken from the orbital that it fills, in the distorted cell with that orbital empty, since r²SCAN would spread it out, and moves with the conduction-band bottom from r²SCAN to HSE06. The level (+2/+1) isn't given: a further electron may well be held like the one before it, but this method can't show how deeply. It isn't known whether the defect can turn negative.", "At a charge of +3, it has 4 O at 1.82 Å. At a charge of +2 the defect has the localised electron. 95% of its orbital is on one Ce. The Ce's 8 bonds to O, of 2.28 to 2.95 Å, change by between −0.04 and +0.09 Å.", "Of that relaxation, 0.29 eV is the correction for the cell's size, mostly for the ions' polarisation beyond it. The motion and its forces are only those within the cell. By the forces that set off that motion, the phonons' mean energy is 64 meV, and so the Huang–Rhys factor is 9.5. That makes the band 0.47 eV wide at half its height in the cold, and 0.51 eV at 300 K. The two states' parabolas cross 2.3 eV up, which is the classical barrier to capture without light. Any error in HSE06's gap passes into these energies. Stiff modes rule the phonons' mean energy, so the Huang–Rhys factor is a lower bound. In our tests of an earlier version of this method in GaN, emission peaks were 0.15 to 0.9 eV too low, or 4 to 26% of its gap.", "By this method an electron also traps itself in the perfect crystal, by 0.25 eV, so no more than the rest of its depth binds it to the defect. Whether a charge more negative than +1 is stable isn't known, since that turns on an energy that this method can't give.", "These numbers aren't settled, and are only for information. With the Fermi level at the valence-band top, the formation energy came out at −1.57 eV or less at a charge of +1 and 2.00 eV or less at 0. A bound isn't a run's energy, but that of the next charge with a weakly bound carrier added.", "HSE06 often makes so wide a gap too narrow, by a few tenths of an eV or, in the widest, by over 2 eV, so levels may lie further from one edge or both than is given, and one just inside the true gap may be missed. The edges' error also passes into the formation energies of charged states, and of those with a shallow or localised carrier.", "The formation energies count from the elements at 0 K, and not from a real growth, since a compound that limits that is held out so that predictions can be checked on it. So they don't tell how readily the defect forms, and may be below zero."], "on HSE06": ["Our DFT code then relaxed the perfect cell and two of the defect's structures in HSE06, on the same lattice. The perfect cell's atoms hardly moved. The valence-band top is the perfect cell's highest level, moved by HSE06's step from its k-point to the true top, and the gap of 3.6 eV is HSE06's by our DFT code.", "At each structure's end our DFT code searched for a lower electronic state, with the net spin free. The atoms were held in that search, so it can miss a state that is lower only once they have moved. For the states that count it found none more than 0.03 eV lower.", "With r²SCAN, VASP also relaxed the states that are stable or nearly so in a larger supercell, of 117 atoms whose images lie 12.8 Å apart, and corrected them likewise. That changed their energies by −0.04 eV at +3 and −0.05 eV at +2. HSE06 wasn't run in that cell, and its energies at those charges are given the same changes. Any other charge takes the change of the nearest one that was repeated without a trapped carrier. Where its own electron is spread and not trapped, that state takes the change of the one without it.", "As the Fermi level rises through the gap, the defect's charge seems to go from +3 to +2, then +1, then 0. (+3/+2) lies 2.94 eV above the valence-band top and 0.69 eV below the conduction-band bottom. (+2/+1) isn't settled: at a charge of +1, a further electron may well be held like the one before it, but this method can't show by how much. (+1/0) isn't settled: at a charge of +1, a further electron may well be held like the one before it, but this method can't show by how much. It isn't known whether the defect can turn negative.", "That study's energy at a charge of +2 isn't plain r²SCAN's, whose self-interaction tends to spread a carrier. The trapped electron's energy is taken from its orbital, as calculated in the same structure without that carrier. Not all of that study's levels are settled.", "At a charge of +3, it has 4 O at 1.79 Å. At a charge of +2, with one unpaired electron and 94% of the atoms' spin on one Ce, it has 4 O at 1.79 Å.", "The defect's own relaxation in HSE06 gained 0.14 eV at +3 and 0.14 eV at +2. At a charge of +2 a carrier has a wide orbital, which in so small a cell gains up to 0.16 eV too much by exchange with itself, so it may be bound that much less. With self-interaction taken out, the study in r²SCAN traps an electron 0.63 eV from the conduction-band bottom, at a charge of +2. Methods can differ by half an eV or more on such a carrier, even on one structure.", "The following capture's numbers are only for information, and aren't settled, since a carrier has a wide orbital, which so small a cell confines. At a charge of +2 the defect can capture a hole from the valence-band top, which frees 2.94 eV. The atoms then move, by 1.7 amu^½ Å in mass-weighted distance, and give 0.91 eV to phonons, so the emission peaks at 2.03 eV. Of that relaxation, 0.25 eV is the correction for the cell's size, mostly for the ions' polarisation beyond it. The motion and its forces are only those within the cell. By the forces that set off that motion, the phonons' mean energy is 64 meV, and so the Huang–Rhys factor is 14. That makes the band 0.57 eV wide at half its height in the cold, and 0.62 eV at 300 K. The two states' parabolas cross 1.1 eV up, which is the classical barrier to capture without light. Any error in HSE06's gap passes into these energies.", "HSE06 often makes so wide a gap too narrow, by a few tenths of an eV or, in the widest, by over 2 eV, so levels may lie further from one edge or both than is given, and one just inside the true gap may be missed."], "on DD-RSH-CAM": ["Our DFT code then relaxed the perfect cell and two of the defect's structures in DD-RSH-CAM, on the same lattice. The perfect cell's atoms hardly moved. The valence-band top is the perfect cell's highest level, moved by DD-RSH-CAM's step from its k-point to the true top, and the gap of 5.1 eV is DD-RSH-CAM's by our DFT code. DD-RSH-CAM's share of exact exchange falls from 100% at short range to 15% at long range, which is the inverse of the crystal's electronic permittivity, and is half way between at 0.3 Å. Where a band edge is made of f levels, DD-RSH-CAM's gap can be far too wide. In our tests of CeO₂ and ThO₂, whose f shells are empty, it is 5.0 and 7.3 eV, where HSE06 gives 3.6 and 6.1.", "At each structure's end our DFT code searched for a lower electronic state, with the net spin free. The atoms were held in that search, so it can miss a state that is lower only once they have moved. For the states that count it found none more than 0.03 eV lower.", "With r²SCAN, VASP also relaxed the states that are stable or nearly so in a larger supercell, of 117 atoms whose images lie 12.8 Å apart, and corrected them likewise. That changed their energies by −0.04 eV at +3 and −0.05 eV at +2. DD-RSH-CAM wasn't run in that cell, and its energies at those charges are given the same changes. Any other charge takes the change of the nearest one that was repeated without a trapped carrier. Where its own electron is spread and not trapped, that state takes the change of the one without it.", "As the Fermi level rises through the gap, the defect's charge seems to go from +3 to +2, then +1, then 0. (+3/+2) lies 3.33 eV above the valence-band top and 1.81 eV below the conduction-band bottom. (+2/+1) isn't settled: at a charge of +1, a further electron may well be held like the one before it, but this method can't show by how much. (+1/0) isn't settled: at a charge of +1, a further electron may well be held like the one before it, but this method can't show by how much. It isn't known whether the defect can turn negative.", "That puts (+3/+2) 0.63 eV below HSE06's conduction-band bottom. That study's energy at a charge of +2 isn't plain r²SCAN's, whose self-interaction tends to spread a carrier. The trapped electron's energy is taken from its orbital, as calculated in the same structure without that carrier. Not all of that study's levels are settled.", "At a charge of +3, it has 4 O at 1.77 Å. At a charge of +2, with one unpaired electron and 98% of the atoms' spin on one Ce, it has 4 O at 1.77 Å.", "The defect's own relaxation in DD-RSH-CAM gained 0.34 eV at +3 and 0.35 eV at +2. With self-interaction taken out, the study in r²SCAN traps an electron 0.63 eV from the conduction-band bottom, at a charge of +2. Methods can differ by half an eV or more on such a carrier, even on one structure.", "At a charge of +2 the defect can capture a hole from the valence-band top, which frees 3.33 eV. The atoms then move, by 2.0 amu^½ Å in mass-weighted distance, and give 1.06 eV to phonons, so the emission peaks at 2.27 eV. Of that relaxation, 0.22 eV is the correction for the cell's size, mostly for the ions' polarisation beyond it. The motion and its forces are only those within the cell. By the forces that set off that motion, the phonons' mean energy is 65 meV, and so the Huang–Rhys factor is 16. That makes the band 0.62 eV wide at half its height in the cold, and 0.67 eV at 300 K. The two states' parabolas cross 1.2 eV up, which is the classical barrier to capture without light. Any error in DD-RSH-CAM's gap passes into these energies. Stiff modes rule the phonons' mean energy, so the Huang–Rhys factor is a lower bound. This hybrid's light, as it's calculated here, wasn't checked against measurement."]}, "run_times": ["HSE06 single point, with a search for lower states, in our DFT code, 2 runs (60 to 61 atoms): 196 to 368 s each on 8 vCPUs (AMD EPYC).", "HSE06 relaxation, with a search for lower states, in our DFT code, 3 runs (60 to 61 atoms): 157 to 2,593 s each on 8 vCPUs (AMD EPYC, Intel Xeon).", "HSE06 band edges of the host in our DFT code (3 atoms): 9 s on 16 vCPUs (AMD EPYC).", "DD-RSH-CAM single point, with a search for lower states, in our DFT code, 2 runs (60 to 61 atoms): 335 to 804 s each on 8 vCPUs (AMD EPYC, Intel Xeon).", "DD-RSH-CAM relaxation, with a search for lower states, in our DFT code, 4 runs (60 to 61 atoms): 226 to 20,302 s each on 8 vCPUs (AMD EPYC, Intel Xeon).", "DD-RSH-CAM band edges of the host in our DFT code (3 atoms): 10 s on 16 vCPUs (AMD EPYC).", "HSE06 single point of a reference in our DFT code (1 atoms): 11 s on 8 vCPUs (AMD EPYC).", "r²SCAN single point, with a search for lower states, in our DFT code, 3 runs (60 to 61 atoms): 41 to 161 s each on 8 vCPUs (AMD EPYC, Intel Xeon).", "r²SCAN single point of a reference in our DFT code (1 atoms): 3 s on 8 vCPUs (AMD EPYC)."]}